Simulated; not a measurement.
{"material": "amorphous Al₂O₃", "defect": "Gd in place of Al", "method": "These results are calculated by density functional theory, in the hybrid HSE06 unless a key names another functional. The film is modelled by 6 periodic cells, with no surface, which were chosen from 8 for a low energy and a wide gap. First the learned potential PET-MAD-S 1.6 quenched them from the melt at about 60 K/ps, with springs to keep hot anions from pairing. r²SCAN then aged each by keeping whichever of over 100 local disturbances lowered it, and r²SCAN+rVV10 relaxed it to zero stress. Plain r²SCAN then relaxed its atoms once more. Each site is a random Al atom of a cell. The film only relaxes about the defect, and isn't melted or annealed with it, so an impurity that was there during growth may be bonded otherwise. Our plane-wave PAW DFT code relaxed each charge at fixed volume and spin, first in r²SCAN (500 eV) from distorted starts and from the neighbouring charges' structures, and then in HSE06 (450 eV) from the best of those, at the k-point (¼, ¼, ¼), with Γ too for the band edges. Spin–orbit coupling and zero-point motion are left out. Charged cells have Kumagai and Oba's correction, and vertical levels that of Gake et al., both in our own code, with the film's dielectric constants from perturbation theory in r²SCAN, at Γ in one to three of its cells.", "known_error": "In our tests, mostly on vacancies, H and main-group guests in oxides and nitrides, a site's thermodynamic level in HSE06 moved by 0.05 eV in VASP at the same structures (root mean square), by 0.2 in a cell four times as large, and by 0.2 with 60% more starts, which moved a mean of six sites by 0.1. Most hardly moved, and a few by 1 eV or more. Those starts moved HSE06's vertical levels by 0.4 eV, and formation energies in both HSE06 and r²SCAN by 0.2, apart from two sites in Si₃N₄. Where we compared them, HSE06's gaps of such cells lay from about 1.5 eV under measured ones (SiO₂ and AlN) to about 1 over (Nb₂O₅), so whether a level near an edge is in a real film's gap isn't settled.", "check_against_measurements": "In HSE06, eleven vertical levels in amorphous oxides were 0.9 eV from measured absorption, photoemission and detrapping energies (root mean square), which misses our bar of 0.6, though an absorption also has the attraction that these leave out. The error in a change was 1.2 eV, against 2.1 for predicting none. HSE06's thermodynamic levels in two silicate glasses failed against redox potentials in melts: under 80% of pairs were in order, and changes were worse than predicting none. A melt compensates each charge and these cells don't, and the errors follow the defect's charge, by about 1 eV for each unit.", "warnings": ["Where a relaxed state has an unpaired hole on the film's anions, its spin was only tried parallel to the 4f shell's."], "definitions": "A level is the Fermi level at which two relaxed charges are equal in energy, whatever barrier lies between them. A vertical level keeps the atoms of its first charge, and has no attraction between electron and hole. Each method's edges are its own highest filled and lowest empty levels of the same cell with nothing added. They can be tail states, and they and the film's own traps can lie on the miscoordinated atoms that a fast quench leaves. U is the level at which a charge gains an electron less that at which it loses one. It is given only at sites where every carrier is on or beside the defect, and the spin on the Gd changes in both steps with no bond between anions made or broken, so its mean needn't be the difference of the mean levels. A carrier counts as spread if under about half of it lies in a sphere of 15 atoms' volume. So small a cell can't hold a shallow, hydrogen-like state. A state with no unpaired electron is spin-restricted. Each method has its own state of each charge, which is the lowest that it found, except that one with a spread carrier has to be 0.7 eV lower to count, and one with a carrier trapped elsewhere 0.5 eV. Charges that weren't tried can be lower, as the film itself can trap further carriers. A bond is any contact within 0.45 Å of the covalent radii's sum that no third atom bridges at over 80°. Formation energies have the Fermi level at the method's own valence edge, and exchange atoms with hcp Gd and fcc Al. They leave out what the glass itself gained, where undoing the defect shows a gain. If the Gd held all the change, its formal valence would be the charge plus 3. An atom's spin or share is that in its Voronoi cell.", "charges_tried": ["+1", "0", "−1"], "site": "1 of 6", "place_angstrom": [0.96, 8.06, 4.69], "bonds_of_the_Al_that_was_there_in_r2scan": "O at 1.72, O at 1.74, O at 1.79, O at 1.83 Å", "the_host_cells_atoms_by_number_of_bonds_in_r2scan": {"Al": {"4": 16, "5": 25, "6": 3}, "O": {"3": 57, "4": 9}}, "structure_before_relaxing_made_from_the_r2scan_host": {"lattice_angstrom": [[10.449, 0.259, -0.019], [0.262, 10.756, 0.165], [-0.018, 0.166, 10.526]], "positions_angstrom": {"Al1": [6.58, 10.98, 6.12], "Al2": [1.52, 3.31, 2.31], "Al3": [10.37, 10.93, 10.51], "Al4": [8.77, 9.14, 6.63], "Al5": [7.98, 6.15, 5.68], "Al6": [7.41, 5.79, 0.95], "Al7": [1.61, 1.05, 4.25], "Al8": [8.69, 9.91, 3.99], "Al9": [6.87, 8.11, 9.58], "Al10": [3.22, 6.97, 6.41], "Al11": [0.59, 3.12, 9.96], "Al12": [7.49, 10.69, 8.89], "Al13": [1.97, 8.17, 0.34], "Al14": [7.81, 3.78, 6.49], "Al15": [9.69, 1.61, 2.25], "Al16": [3.84, 7.44, 8.91], "Al17": [6.01, 8.2, 6.85], "Al18": [8.77, 5.45, 8.91], "Al19": [4.64, 2.1, 4.0], "Al20": [2.36, 0.94, 8.54], "Al21": [9.95, 7.95, 9.27], "Al22": [9.3, 7.01, 3.03], "Al23": [0.28, 5.63, 0.72], "Al24": [6.92, 1.86, 1.5], "Al25": [3.53, 3.02, 10.41], "Al26": [8.29, 2.46, 8.82], "Al27": [2.07, 0.73, 1.0], "Al28": [0.48, 2.52, 6.94], "Al29": [1.43, 8.69, 7.69], "Al30": [2.34, 6.33, 3.1], "Al31": [4.79, 7.46, 1.51], "Al32": [3.37, 9.71, 3.6], "Al33": [5.03, 2.28, 7.23], "Al34": [3.55, 10.23, 6.75], "Al35": [7.92, 4.07, 3.42], "Al36": [2.69, 4.0, 5.0], "Al37": [4.94, 5.2, 5.42], "Al38": [5.03, 4.35, 2.28], "Al39": [3.0, 4.25, 7.91], "Al40": [9.11, 1.53, 5.36], "Al41": [6.05, 3.78, 9.64], "Al42": [5.94, 10.16, 3.1], "Al43": [8.3, 9.64, 1.15], "O44": [1.94, 4.58, 3.37], "O45": [7.37, 9.26, 7.85], "O46": [2.87, 2.28, 4.47], "O47": [5.61, 1.81, 5.51], "O48": [8.24, 3.07, 4.85], "O49": [7.26, 5.09, 9.97], "O50": [0.45, 1.38, 5.6], "O51": [5.01, 6.96, 5.99], "O52": [10.07, 8.86, 7.75], "O53": [2.48, 8.13, 3.67], "O54": [6.75, 4.95, 2.36], "O55": [8.8, 0.74, 9.12], "O56": [8.7, 5.3, 7.07], "O57": [3.09, 5.77, 5.11], "O58": [8.58, 5.74, 4.06], "O59": [0.42, 1.44, 0.49], "O60": [3.13, 1.2, 10.1], "O61": [4.38, 0.35, 3.52], "O62": [6.9, 3.4, 7.97], "O63": [2.2, 10.81, 2.81], "O64": [1.96, 10.34, 7.85], "O65": [0.55, 2.14, 3.14], "O66": [9.4, 3.76, 9.33], "O67": [7.03, 10.84, 1.94], "O68": [7.63, 7.79, 6.01], "O69": [8.44, 10.92, 6.26], "O70": [6.68, 4.94, 5.61], "O71": [0.93, 1.95, 8.52], "O72": [2.21, 3.86, 9.5], "O73": [0.57, 3.97, 1.0], "O74": [9.1, 6.2, 1.45], "O75": [1.55, 7.63, 6.25], "O76": [3.39, 8.48, 7.52], "O77": [3.28, 6.01, 8.01], "O78": [5.64, 2.51, 2.51], "O79": [9.16, 0.23, 1.28], "O80": [1.66, 3.81, 6.61], "O81": [7.11, 9.7, 10.31], "O82": [8.29, 7.22, 9.16], "O83": [4.59, 4.06, 4.02], "O84": [6.38, 7.2, 0.72], "O85": [4.09, 6.06, 2.31], "O86": [1.51, 6.75, 1.33], "O87": [4.86, 3.98, 0.5], "O88": [5.26, 9.76, 6.36], "O89": [4.51, 3.19, 8.81], "O90": [9.11, 2.58, 7.05], "O91": [0.46, 6.75, 3.66], "O92": [5.56, 7.6, 8.55], "O93": [9.7, 9.16, 10.57], "O94": [8.35, 2.8, 2.16], "O95": [4.81, 8.87, 2.59], "O96": [3.57, 1.15, 7.28], "O97": [8.56, 8.64, 2.68], "O98": [4.19, 3.9, 6.51], "O99": [6.98, 2.36, 10.28], "O100": [3.71, 7.99, 10.61], "O101": [1.62, 10.07, 10.91], "O102": [6.21, 0.95, 7.76], "O103": [2.65, 10.26, 5.2], "O104": [9.19, 0.72, 3.74], "O105": [2.79, 2.45, 1.48], "O106": [7.01, 10.05, 4.48], "O107": [9.82, 9.03, 5.05], "O108": [10.35, 6.18, 9.54], "O109": [1.44, 7.9, 9.27], "Gd110": [0.96, 8.06, 4.69]}}, "gap_in_hse06_ev": 5.67, "gap_in_r2scan_ev": 4.57, "levels": [{"charges": "+1/0", "above_valence_edge_in_hse06_ev": 0.92, "below_conduction_edge_in_hse06_ev": 4.76, "above_valence_edge_in_r2scan_ev": 0.17, "notes_on_hse06": ["Here the spin changes on the atoms beside the Gd, and hardly on the Gd itself."]}, {"charges": "0/−1", "above_valence_edge_in_hse06_ev": 5.97, "below_conduction_edge_in_hse06_ev": -0.3, "above_valence_edge_in_r2scan_ev": 5.07, "notes_on_hse06": ["Here it lies above the conduction edge, so charge −1 is at best metastable.", "Here a carrier lies mainly on the film's atoms beyond the defect's first neighbours at charge −1, in a trap that the film has anyway or that the defect made."]}], "vertical_levels": [{"from_charge": "+1", "to_charge": "0", "above_valence_edge_in_hse06_ev": 2.88, "below_conduction_edge_in_hse06_ev": 2.79}], "states_in_hse06": [{"charge": "+1", "unpaired_electrons": 8, "carriers": "on or beside the defect", "lowest_of_the_charges_tried_at_fermi_levels": "below 0.92 eV", "formation_energy_in_r2scan_ev": -0.22, "correction_included_in_hse06_ev": 0.48, "bonds_of_the_added_Gd": "O at 2.15, O at 2.21, O at 2.21, O at 2.31, O at 2.36, O at 2.68, O at 2.77 Å", "atoms_with_most_spin": [{"atom": "Gd110", "spin": 6.98}, {"atom": "O91", "spin": 0.65, "from_the_added_atom_angstrom": 2.3, "bonds": "Al at 1.79, Al at 2.15, Gd at 2.31 Å"}, {"atom": "O86", "spin": 0.33, "from_the_added_atom_angstrom": 3.7, "bonds": "Al at 1.79, Al at 1.81, Al at 2.28 Å"}], "other_minima": [{"uncorrected_energy_over_this_in_hse06_ev": 0.44, "unpaired_electrons": 8}], "unpaired_electrons_tried_in_either_method": [8], "starts": {"HSE06": 3, "r²SCAN": 9}, "largest_force_ev_per_angstrom": 0.022, "relaxed_positions_of_atoms_that_moved_over_0.15_angstrom": {"Al4": [8.64, 8.99, 6.66], "Al8": [8.5, 9.86, 4.04], "Al22": [9.19, 7.11, 3.07], "Al30": [2.58, 6.3, 3.26], "Al32": [3.55, 9.75, 3.48], "Al42": [5.96, 10.3, 2.95], "O53": [2.8, 8.1, 3.46], "O61": [4.36, 0.45, 3.35], "O67": [7.13, 10.96, 1.89], "O68": [7.44, 7.68, 6.15], "O75": [1.56, 7.78, 6.14], "O91": [0.52, 6.92, 3.32], "O95": [4.92, 8.99, 2.43], "O104": [9.37, 0.48, 3.8], "O106": [6.85, 10.15, 4.43], "O107": [9.37, 8.64, 4.98], "Gd110": [0.98, 8.91, 4.4]}}, {"charge": "0", "unpaired_electrons": 7, "carriers": "on or beside the defect", "lowest_of_the_charges_tried_at_fermi_levels": "above 0.92 eV", "formation_energy_in_r2scan_ev": -0.05, "bonds_of_the_added_Gd": "O at 2.15, O at 2.17, O at 2.19, O at 2.23, O at 2.41, O at 2.80, O at 2.89 Å", "atoms_with_most_spin": [{"atom": "Gd110", "spin": 6.98}], "unpaired_electrons_tried_in_either_method": [7], "starts": {"HSE06": 1, "r²SCAN": 10}, "largest_force_ev_per_angstrom": 0.042, "relaxed_positions_of_atoms_that_moved_over_0.15_angstrom": {"Al4": [8.63, 9.04, 6.71], "Al8": [8.5, 9.85, 4.05], "Al17": [5.87, 8.15, 6.91], "Al32": [3.53, 9.75, 3.45], "Al42": [5.97, 10.31, 2.99], "O53": [2.77, 8.13, 3.32], "O61": [4.36, 0.46, 3.36], "O67": [7.15, 10.95, 1.94], "O68": [7.44, 7.7, 6.19], "O75": [1.57, 7.77, 6.19], "O91": [0.53, 6.89, 3.51], "O95": [4.96, 8.99, 2.46], "O104": [9.31, 0.52, 3.82], "O106": [6.86, 10.15, 4.47], "O107": [9.35, 8.74, 5.08], "Gd110": [0.96, 8.82, 4.42]}}, {"charge": "−1", "unpaired_electrons": 8, "carriers": "some trapped elsewhere in the film", "formation_energy_in_r2scan_ev": 5.02, "correction_included_in_hse06_ev": -0.06, "bonds_of_the_added_Gd": "O at 2.17, O at 2.20, O at 2.20, O at 2.25, O at 2.35, O at 2.58, O at 2.97 Å", "atoms_with_most_spin": [{"atom": "Gd110", "spin": 6.98}, {"atom": "Al27", "spin": 0.28, "from_the_added_atom_angstrom": 4.3, "bonds": "O at 1.84, O at 1.89, O at 1.92, O at 1.95, O at 1.96 Å"}, {"atom": "Al32", "spin": 0.26, "from_the_added_atom_angstrom": 2.9, "bonds": "O at 1.81, O at 1.84, O at 1.89, O at 1.95, O at 2.13 Å"}], "unpaired_electrons_tried_in_either_method": [8], "starts": {"HSE06": 2, "r²SCAN": 10}, "largest_force_ev_per_angstrom": 0.023, "relaxed_positions_of_atoms_that_moved_over_0.15_angstrom": {"Al8": [8.52, 9.89, 4.01], "Al27": [2.16, 0.61, 1.0], "Al30": [2.3, 6.38, 2.91], "Al32": [3.46, 9.82, 3.12], "O53": [2.72, 8.17, 3.07], "O61": [4.34, 0.46, 3.34], "O63": [1.86, 10.8, 2.91], "O68": [7.48, 7.73, 6.16], "O75": [1.6, 7.77, 6.17], "O86": [1.55, 6.67, 1.18], "O91": [0.54, 6.89, 3.47], "O95": [5.08, 8.88, 2.58], "O103": [2.76, 10.26, 5.09], "O104": [9.28, 0.58, 3.8], "O106": [6.9, 10.18, 4.51], "O107": [9.4, 8.82, 5.07], "Gd110": [1.02, 8.84, 4.38]}}]}